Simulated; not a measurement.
{"series": "Ir adatoms on faces of Pt", "what_changes": "the face", "about": "These values are gathered from the members' own records, and the series may have further members that aren't given here. A pair of members is compared in the methods that have both. The methods disagree on it if two put it in opposite orders, each by more than any stated margin, and it's otherwise too close to tell if one is within that margin. Signs are counted likewise. A percentage is null where the mean size is within the margin. Agreement between methods doesn't show that they're right.", "quantities": [{"quantity": "barrier for hopping, in the easiest direction, in eV", "methods_and_checks": ["Plane-wave PAW in the DFT code. Sites and paths were searched on a learned potential that was corrected to each member's first method, and were converged in every semilocal one, while any hybrid's values are single points. A barrier for hopping is the highest saddle on the lowest route that was found from the adatom's lowest site to a copy of it, less that site's energy. On flat faces, mostly of metals, r²SCAN+rVV10's barriers have a median error of 26% against 87 measurements, which misses our mark of 20%."], "members": [{"member": "Pt(100)", "note": "Its own record lists a doubt.", "r²SCAN+rVV10": 1.44, "PBEsol": 1.514, "RPBE": 1.28}, {"member": "Pt(111)", "note": "Its own record lists a doubt.", "r²SCAN+rVV10": 0.374, "PBEsol": 0.361, "RPBE": 0.362}], "agreement": {"margin": 0.02, "all methods": {"on_each_member's_sign": {"agree": 2, "disagree": 0}, "on_each_pair's_order": {"agree": 1, "disagree": 0}}, "PBEsol against r²SCAN+rVV10": {"on_each_member's_sign": {"agree": 2, "disagree": 0}, "on_each_pair's_order": {"agree": 1, "disagree": 0}, "mean_difference": 0.0305, "mean_absolute_difference_as_percent_of_the_mean_size": 4.8, "mean_absolute_difference_in_changes_between_members_as_percent_of_their_mean_size": 8.2}, "RPBE against r²SCAN+rVV10": {"on_each_member's_sign": {"agree": 2, "disagree": 0}, "on_each_pair's_order": {"agree": 1, "disagree": 0}, "mean_difference": -0.086, "mean_absolute_difference_as_percent_of_the_mean_size": 9.5, "mean_absolute_difference_in_changes_between_members_as_percent_of_their_mean_size": 13.9}}}, {"quantity": "barrier for exchange with a surface atom, in eV", "methods_and_checks": ["Plane-wave PAW in the DFT code. Sites and paths were searched on a learned potential that was corrected to each member's first method, and were converged in every semilocal one, while any hybrid's values are single points. In an exchange the adatom takes a surface atom's place, and that atom becomes the adatom. On flat faces, mostly of metals, r²SCAN+rVV10's barriers have a median error of 26% against 87 measurements, which misses our mark of 20%."], "members": [{"member": "Pt(100)", "note": "Its own record lists a doubt.", "r²SCAN+rVV10": 0.187, "PBEsol": 0.234, "RPBE": 0.151}, {"member": "Pt(111)", "note": "Its own record lists a doubt.", "r²SCAN+rVV10": 1.168, "PBEsol": 1.219, "RPBE": 0.934}], "agreement": {"margin": 0.02, "all methods": {"on_each_member's_sign": {"agree": 2, "disagree": 0}, "on_each_pair's_order": {"agree": 1, "disagree": 0}}, "PBEsol against r²SCAN+rVV10": {"on_each_member's_sign": {"agree": 2, "disagree": 0}, "on_each_pair's_order": {"agree": 1, "disagree": 0}, "mean_difference": 0.049, "mean_absolute_difference_as_percent_of_the_mean_size": 7.2, "mean_absolute_difference_in_changes_between_members_as_percent_of_their_mean_size": 0.4}, "RPBE against r²SCAN+rVV10": {"on_each_member's_sign": {"agree": 2, "disagree": 0}, "on_each_pair's_order": {"agree": 1, "disagree": 0}, "mean_difference": -0.135, "mean_absolute_difference_as_percent_of_the_mean_size": 19.9, "mean_absolute_difference_in_changes_between_members_as_percent_of_their_mean_size": 20.2}}}, {"quantity": "adsorption energy, in eV", "methods_and_checks": ["Plane-wave PAW in the DFT code. Sites and paths were searched on a learned potential that was corrected to each member's first method, and were converged in every semilocal one, while any hybrid's values are single points. An adsorption energy is from the clean slab and the free atom, and is negative where the atom binds. Against 26 measured adsorption energies of metal atoms, nearly all on metals, r²SCAN+rVV10's median error is 26% (0.53 eV; always guessing the measured median gives 15%), and it binds too strongly in 21. That misses our mark of 10%."], "members": [{"member": "Pt(100)", "note": "Its own record lists a doubt.", "r²SCAN+rVV10": -6.199, "PBEsol": -6.822, "RPBE": -5.25}, {"member": "Pt(111)", "note": "Its own record lists a doubt.", "r²SCAN+rVV10": -5.038, "PBEsol": -5.581, "RPBE": -4.309}], "agreement": {"margin": 0.02, "all methods": {"on_each_member's_sign": {"agree": 2, "disagree": 0}, "on_each_pair's_order": {"agree": 1, "disagree": 0}}, "PBEsol against r²SCAN+rVV10": {"on_each_member's_sign": {"agree": 2, "disagree": 0}, "on_each_pair's_order": {"agree": 1, "disagree": 0}, "mean_difference": -0.583, "mean_absolute_difference_as_percent_of_the_mean_size": 10.4, "mean_absolute_difference_in_changes_between_members_as_percent_of_their_mean_size": 6.9}, "RPBE against r²SCAN+rVV10": {"on_each_member's_sign": {"agree": 2, "disagree": 0}, "on_each_pair's_order": {"agree": 1, "disagree": 0}, "mean_difference": 0.839, "mean_absolute_difference_as_percent_of_the_mean_size": 14.9, "mean_absolute_difference_in_changes_between_members_as_percent_of_their_mean_size": 18.9}}}]}